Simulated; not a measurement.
{"formula": "Ti3Rh2In3", "space_group": "P-62m", "property": "dilute substitutional solute", "of": {"solute": "Mn"}, "method": {"name": "r²SCAN supercell, relaxed in a fixed cell and corrected for its strain", "program": "dft", "known_error": "In pure non-magnetic metals, plain r²SCAN missed 22 measured heats of solution by 0.13 eV on average and up to 0.5, 32 changes of volume by 0.6 Å³ and up to 3.8, with transition metals' the worst, and 18 bindings with a vacancy by 0.07 eV and up to 0.2, and all three heats at saturation were 0.3 to 0.7 eV too high; no compound was checked."}, "notes": ["One atom of Mn took the place of one of In or Rh or Ti in a supercell of 48 atoms that repeats every 9.5 Å, and the atoms were relaxed in the fixed cell. Each of three unlike sites was calculated."], "values": {"replaces": "In", "heat_of_solution_from_its_element_eV": 0.27, "chemical_potential_of_the_replaced_atom_for_that_heat_from_its_element_eV": -0.27, "heat_of_solution_at_saturation_eV": 0.52, "change_of_volume_Å3_per_solute_atom": -3.8, "solute_moment_μB": 4.1}, "structure": {"cell": {"a": 7.276, "c": 3.069}, "sites": [["Ti", "3f", 0.4189, 0, 0], ["Rh", "2d", "1/3", "2/3", 0.5], ["In", "3g", 0.7635, 0, 0.5]], "relaxed_in": "r²SCAN", "starting_structure": "a calculated one from the Materials Project"}, "ground_state": {"method": "r²SCAN", "program": "dft", "energy_above_hull_meV_per_atom": 0, "magnetic_order": "none"}, "notes_on_the_results": {"notes": ["Its heat of solution on In is 0.27 eV, counted from antiferromagnetic δ-Mn (space group Im-3m, lower in r²SCAN than its usual form). That is for the growth of the host that favours the solute most, with a chemical potential, counted from the element at 0 K, of −0.27 eV for In, in equilibrium with solid Ti₂Rh₃In₂ from Alexandria and solid Ti₅Rh₂In₄ (structure by analogy). The heat would be 0.31 eV on Rh and 0.43 eV on Ti, in the growth that favours each. So those differences needn't be site preferences. The Mn prefers the site of In to that of Rh by 0.10 eV where the host is grown poorest in In, the site of Rh to that of In by 0.03 eV where it is poorest in Rh, and the site of In to that of Rh by under 0.01 eV where it is poorest in Ti. At saturation the heat on In is 0.52 eV, with chemical potentials, counted from the elements at 0 K, of −0.16 eV for Mn and −0.18 eV for In, in equilibrium with solid Ti₂In₅ from the Materials Project, solid Ti₂Rh₃In₂ from Alexandria and solid Ti₂MnRh from OQMD. That heat depends on how stable solid Ti₂Rh₃In₂ and solid Ti₂MnRh really are, for which only a predicted structure was used. The higher the heat at saturation, the less dissolves.", "With the Mn on In, relaxing moves the nearest atoms: 2 Rh by 0.04 Å inwards; 6 Ti by 0.02 Å inwards on average; 4 In by 0.08 Å inwards. The Mn stays on the site, and as nearest neighbours has 2 Rh at 2.80 Å, 6 Ti at 2.89 to 3.05 Å and 4 In at 2.92 to 2.98 Å. By the cell's stress and the host's bulk modulus, each atom of Mn would shrink the crystal by 3.8 Å³, or 22% of a mean atom's volume. The Mn has a moment of 4.08 μB. A real solute's may fluctuate or be screened, which this calculation can't show, and its size and heat depend on it. The cell has a net moment of 4.32 μB, along the solute's. The host's largest moments, up to 0.11 μB, are on 1 Ti at 5.0 Å from the solute's site.", "On Rh the Mn would change the volume by +0.2 Å³, has a moment of 2.93 μB, and has 6 Ti at 2.65 Å, 3 In at 2.82 Å and 2 Rh at 3.11 Å. On Ti it would change the volume by −0.2 Å³, has a moment of 4.01 μB, and has 4 Rh at 2.72 Å, 6 In at 2.96 to 3.01 Å and 2 Ti at 3.04 Å.", "No site between the atoms was calculated. Each cell was relaxed again after the Mn had been pushed 0.3 Å off its place, so that no symmetry could hold it. That gained no more than 0.02 eV. A lower form may still have been missed. Zero-point motion and the entropy of vibrations are left out."]}, "run_times": {"this_property": ["Choice of a supercell: 3 s on 16 vCPUs (AMD EPYC).", "r²SCAN single point, 9 runs: from 29 s (8 atoms, 1,050 k-points) to 6.3 min (48 atoms, 175 k-points, spin-polarised) on 16 vCPUs, summing to 20 min.", "r²SCAN relaxation in a fixed cell, 12 runs (48 atoms, 3×3×3 k-mesh): from 21 s (4 steps) to 4.1 min (spin-polarised, 5 steps) on 16 vCPUs, summing to 21 min.", "Together these used 11 vCPU-hours.", "Its runs, timed or not, include those on the perfect crystal, but not any shared ones behind its elements' energies and its competing phases."]}}